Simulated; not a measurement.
{"what": "The passage of one Ag atom through monolayer h-BN with a single B vacancy, at 4% biaxial tension.", "series": ["Metals through monolayer h-BN with a single B vacancy, at 4% biaxial tension (the metal changes)", "Ag through monolayer h-BN with a single B vacancy, under biaxial tension (the strain changes)"], "method": "Plane-wave PAW DFT in our DFT code, with a smooth cutoff about 510 eV, Gaussian smearing of 0.01 eV, a dipole correction and a search for lower electronic states at each minimum and top. Structures, and every value that names no other method, are from r²SCAN+rVV10 on Γ alone, at its own lattice constant. The values of HSE06+rVV10, rev-vdW-DF2, RPBE are single points at those structures, and not their own minima or saddles. HSE06's rVV10 has our DFT code's own fitted damping. RPBE has no dispersion. The periodic cell is neutral, with one guest, and the sheet free-standing, with no substrate, metal film or field. Energies are static, with no zero-point or thermal terms, and with collinear spin and no spin–orbit coupling.", "search": "The learned potential PET-MAD-S 1.6 proposed the structures: it dropped the atom on up to ten spots of each face (or of one, where they're alike) and put it at 16 random places in the sheet, all within 2.3 Å of the defect's middle, and relaxed 3 ways through, of which 1 had its minima relaxed in DFT. The minima and tops given here were then relaxed in r²SCAN+rVV10, with every atom free and the cell fixed, the tops by a climbing elastic band. The atom was also dropped into the widest channel in r²SCAN+rVV10 itself. The path is the lowest over all those hops, which may be joined through copies by symmetry. Hops that looked far lower than the highest weren't climbed. No path was tried on which the atom stays behind in place of one of the sheet's, so a lower route may exist.", "lab_check": "The barriers are unchecked, as we found no measured one for a metal's passage through a known opening. Against related measurements, mostly on supported sheets or bulk crystals, r²SCAN+rVV10 missed two of our marks. Taking a top under the free atom's energy plus 0.3 eV as passable, it gave 4 of 5 reported outcomes (3 of them inferred with DFT's help), but not the only one that was blocked, Au at bilayer silica. For K on graphene it gave a binding 46% (0.46 eV) stronger, and a height just over 7% lower, than those on graphite, against marks of 25% and 7%. It met our marks on 6 bond lengths in graphene's holes (1.2% off on average; 4 are EXAFS fits of N-doped carbon powders) and on adatoms' sites and magnetism (5 of 6 right, but not Co's site).", "known_errors": "The search can miss a lower path or minimum. A second one, with other random starts and twice the effort, moved 5 of 58 random cases' barriers by over 0.1 eV: one down by 0.4 eV (53%), and four up by 8 to 14%. Another learned potential led DFT to a barrier over 0.1 eV lower in 2 of 27 (by 4 to 5%), and to such a deeper minimum in 1 of 28 (by 7% of its binding). Cells about twice as large moved 10 barriers by 0.05 eV on average (1.5% of their mean, but 45% of the smallest), and their binding energies by up to 7%, though the cases that depend most on the k-mesh weren't among them. In 4 cases VASP, on the same structures, differed by up to 0.02 eV in the barrier (at most 8%) and up to 0.13 eV in the binding energy (29% of that one).", "definitions": "A minimum counts if the guest has pulled none of the sheet's atoms from its place and lies within 3.1 Å of the defect's axis, or else only where no other was found. A landing is the lowest such one that an atom dropped from that side relaxed into, which can lie within the sheet, or at which the proposed paths stopped at over 0.5 Å from the middle on that side, if the way from there has the same top. A barrier is the path's top over that landing, so it leaves out the energy to get away again afterwards. The binding energy is the free atom's and the empty sheet's, less that of the deepest minimum that counts, which needn't lie on the path. A height is over the sheet's middle plane, as that lies about the atom. The solid metal is fcc Ag.", "empty_sheet": {"cell": "N36B35", "unstrained_lattice_constant_A": 2.499, "faces_are_alike": true, "widest_straight_channel_radius_to_the_nuclei_A": 1.78, "buckling_A": 0.0, "cell_moment_muB": {"r²SCAN+rVV10": 1.0, "HSE06+rVV10": 1.0, "rev-vdW-DF2": 1.0, "RPBE": 1.0}, "highest_filled_and_lowest_empty_level_from_the_upper_vacuum_eV": {"r²SCAN+rVV10": [-6.18, -4.76], "HSE06+rVV10": [-6.73, -4.4]}, "about": "This is the lowest form that was found from starts near the plain cut. One whose atoms have hopped to other sites could be lower.", "largest_move_as_the_opening_relaxed_A": 0.3}, "free_atom_moment_muB": {"r²SCAN+rVV10": 1.0, "HSE06+rVV10": 1.0, "rev-vdW-DF2": 1.0, "RPBE": 1.0}, "outcome": "In r²SCAN+rVV10 the opening holds the atom 3.7 eV more tightly than the perfect sheet does, so getting away costs more than passing.", "energies": {"barrier_from_above_eV": {"r²SCAN+rVV10": 1.2, "HSE06+rVV10": 1.17, "rev-vdW-DF2": 1.25, "RPBE": 1.49}, "binding_energy_eV": {"r²SCAN+rVV10": 4.01, "HSE06+rVV10": 3.79, "rev-vdW-DF2": 3.98, "RPBE": 3.04}, "top_over_the_free_atom_eV": {"r²SCAN+rVV10": -2.81, "HSE06+rVV10": -2.63, "rev-vdW-DF2": -2.72, "RPBE": -1.55}, "deepest_minimum_over_the_solid_metal_eV": {"r²SCAN+rVV10": -0.84}, "top_over_the_solid_metal_eV": {"r²SCAN+rVV10": 0.36}, "deepest_minimum_over_an_adatom_on_the_perfect_sheet_eV": {"r²SCAN+rVV10": -3.69, "HSE06+rVV10": -3.6, "rev-vdW-DF2": -3.77, "RPBE": -3.24}, "top_over_an_adatom_on_the_perfect_sheet_eV": {"r²SCAN+rVV10": -2.49, "HSE06+rVV10": -2.43, "rev-vdW-DF2": -2.52, "RPBE": -1.75}}, "agreement": {"barrier_from_above": "The 4 functionals span 0.32 eV (27% of r²SCAN+rVV10's value), and agree on the sign.", "binding_energy": "The 4 functionals span 0.97 eV (24% of r²SCAN+rVV10's value), and agree on the sign.", "top_over_the_free_atom": "The 4 functionals span 1.26 eV (45% of r²SCAN+rVV10's value), and agree on the sign."}, "rates": {"about": "log₁₀ of the passages a second of an atom at the upper landing, by Arrhenius's law with an assumed, and not calculated, attempt frequency of 10¹³ per second. It leaves out getting away on the far side, and the atom's leaving by easier ways.", "at_100_C": {"r²SCAN+rVV10": -3.2, "HSE06+rVV10": -2.8, "rev-vdW-DF2": -3.9, "RPBE": -7.1, "spread_in_decades": 4.3}, "at_400_C": {"r²SCAN+rVV10": 4.0, "HSE06+rVV10": 4.2, "rev-vdW-DF2": 3.6, "RPBE": 1.8, "spread_in_decades": 2.4}}, "landing_from_above": {"height_A": 1.15, "nearest_neighbours_A": {"N": [2.07, 2.07, 2.07]}, "guest_hirshfeld_moment_muB": 0.51, "guest_bader_charge_e": 0.8, "largest_move_of_a_sheet_atom_A": 0.2, "cell_moment_muB": {"r²SCAN+rVV10": 2.0, "HSE06+rVV10": 2.0, "rev-vdW-DF2": 2.0, "RPBE": 2.0}, "highest_filled_and_lowest_empty_level_from_the_upper_vacuum_eV": {"r²SCAN+rVV10": [-5.84, -4.31], "HSE06+rVV10": [-6.4, -4.02]}}, "top_of_the_path": {"height_A": -0.0, "nearest_neighbours_A": {"N": [1.93, 1.93, 1.93]}, "guest_hirshfeld_moment_muB": 0.59, "guest_bader_charge_e": 0.81, "largest_move_of_a_sheet_atom_A": 0.29, "cell_moment_muB": {"r²SCAN+rVV10": 2.0, "HSE06+rVV10": 2.0, "rev-vdW-DF2": 2.0, "RPBE": 2.0}, "highest_filled_and_lowest_empty_level_from_the_upper_vacuum_eV": {"r²SCAN+rVV10": [-5.84, -4.64], "HSE06+rVV10": [-6.63, -4.4]}, "energy_of_bending_the_sheet_alone_eV": 0.56}, "path": {"about": "From above to below, in r²SCAN+rVV10. Energies count from the landing from above, and the images' include the smearing's entropy.", "steps": [{"minimum_eV": 0.0, "height_A": 1.15, "nearest_neighbours_A": {"N": [2.07, 2.07, 2.07]}}, {"hop": "climbed", "top_eV": 1.2, "images_height_A": [1.15, 0.81, -0.0, -0.8, -1.15], "images_eV": [0.0, 0.27, 1.2, 0.28, 0.0], "images_cell_moment_muB": [2.0, 2.0, 2.0, 2.0, 2.0]}, {"minimum_eV": 0.0, "height_A": -1.15, "nearest_neighbours_A": {"N": [2.07, 2.07, 2.07]}}], "crosses_this_far_from_the_axis_A": 0.0}, "structures": {"about": "Cartesian positions in Å, from r²SCAN+rVV10, of the guest and of 24 of the sheet's atoms about its way.", "cell": [[15.596, 0.0, 0.0], [-7.798, 13.507, 0.0], [0.0, 0.0, 14.0]], "empty": ["N 1.55 -0.91 0.00", "B -1.35 2.31 0.00", "N -0.01 1.80 0.00", "N -1.32 3.81 0.00", "B 1.33 -2.32 0.00", "N 2.64 -3.05 0.00", "B 2.66 0.01 0.00", "N 3.95 -0.76 0.00", "B 1.34 2.30 0.00", "N 2.62 1.51 0.00", "B 0.00 4.53 0.00", "N 1.31 3.80 0.00", "B 3.93 -2.27 0.00", "B 3.91 2.26 0.00", "N -3.95 -0.76 0.00", "B -3.92 -2.26 0.00", "N -2.63 -3.04 0.00", "B -2.66 0.02 0.00", "N -1.54 -0.89 0.00", "B -3.92 2.26 0.00", "N -2.62 1.52 0.00", "B 0.00 -4.52 0.00", "B -1.32 -2.31 0.00", "N 0.00 -3.03 0.00"], "landing_from_above": ["Ag 0.00 0.00 1.24", "N 1.54 -0.89 0.18", "B -1.33 2.33 0.06", "N 0.00 1.78 0.19", "N -1.32 3.82 -0.01", "B 1.35 -2.32 0.06", "N 2.64 -3.05 -0.02", "B 2.68 -0.01 0.06", "N 3.97 -0.76 -0.01", "B 1.33 2.33 0.06", "N 2.62 1.51 0.05", "B 0.00 4.54 -0.01", "N 1.32 3.82 -0.01", "B 3.93 -2.27 -0.02", "B 3.91 2.26 0.01", "N -3.97 -0.76 -0.02", "B -3.93 -2.27 -0.02", "N -2.64 -3.05 -0.02", "B -2.68 -0.01 0.05", "N -1.54 -0.89 0.18", "B -3.91 2.26 0.01", "N -2.62 1.51 0.05", "B 0.00 -4.52 0.00", "B -1.35 -2.32 0.05", "N 0.00 -3.02 0.04"], "top_of_the_path": ["Ag -0.01 0.00 0.00", "N 1.66 -0.96 0.12", "B -1.35 2.39 0.04", "N 0.00 1.92 0.15", "N -1.34 3.86 0.00", "B 1.39 -2.36 0.02", "N 2.68 -3.09 -0.01", "B 2.74 -0.03 0.06", "N 4.01 -0.77 0.02", "B 1.35 2.39 0.07", "N 2.62 1.51 0.06", "B 0.00 4.57 0.01", "N 1.34 3.86 0.02", "B 3.96 -2.28 0.00", "B 3.92 2.26 0.03", "N -4.01 -0.77 -0.01", "B -3.96 -2.28 -0.01", "N -2.68 -3.09 -0.02", "B -2.74 -0.03 -0.09", "N -1.67 -0.96 -0.25", "B -3.92 2.26 -0.01", "N -2.62 1.51 -0.02", "B 0.00 -4.52 -0.02", "B -1.39 -2.36 -0.09", "N 0.00 -3.03 -0.03"]}, "run_times": ["relaxation with r²SCAN+rVV10 in our DFT code (2 atoms): 4 s on 8 vCPUs (AMD EPYC).", "starting structures, relaxed by the learned potential PET-MAD-S 1.6 (71 atoms): 55 s on 4 vCPUs (AMD EPYC).", "r²SCAN+rVV10 relaxations in our DFT code, with searches for lower electronic states, 18 runs (71 to 72 atoms): 108 to 280 s each on 16 vCPUs (AMD EPYC, AMD EPYC 9755, Intel Xeon).", "a search for resting places and paths, by the learned potential PET-MAD-S 1.6 (72 atoms): 259 s on 8 vCPUs (AMD EPYC).", "r²SCAN+rVV10 climbing elastic band in our DFT code, with a search for lower electronic states at its top, 2 runs (72 atoms): 537 to 1,462 s each on 16 vCPUs (AMD EPYC, Intel Xeon).", "single points in our DFT code, with searches for lower electronic states, by r²SCAN+rVV10, rev-vdW-DF2, RPBE, 4 runs (1 to 72 atoms): 39 to 630 s each on 16 vCPUs (AMD EPYC, Intel Xeon).", "HSE06+rVV10 single point in our DFT code, started from r²SCAN+rVV10's, with searches for lower electronic states, 2 runs (72 atoms): 1,161 to 1,664 s each on 16 vCPUs (Intel Xeon).", "single points in our DFT code, with searches for lower electronic states, by r²SCAN+rVV10 (71 atoms): 47 s on 16 vCPUs (AMD EPYC).", "HSE06+rVV10 single point in our DFT code, started from r²SCAN+rVV10's, with searches for lower electronic states, 2 runs (1 to 71 atoms): 16 to 28 s each on one H200.", "r²SCAN+rVV10 relaxation of the solid metal in our DFT code (1 atoms): 7 s on 8 vCPUs (AMD EPYC)."]}